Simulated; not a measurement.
{"formula": "Li3PaO4", "space_group": "I4/mmm", "property": "orbital make-up of the electronic states", "method": {"name": "r²SCAN, with Löwdin's projections of the states", "program": "our DFT code", "known_error": "In our tests on 61 crystals, our DFT code and VASP agreed within 0.05 eV on a centre and 1 point on a share nine times in ten, but another choice of orbitals often changes a share by 10 to 60% of itself, and typically moves a centre by 0.1 eV, or by 0.3 for an early metal's d and 0.7 for a metal's p."}, "notes": ["Our DFT code projects the states on free atoms' orbitals, made orthogonal by Löwdin's method, and our own script averages over energy, so counts and shares are approximate.", "A shell's centre is the mean energy of the middle 80% of its filled states, over all its element's atoms, and its marks are the means around their 10% and 90% points. Its count includes its share of the bonds, so a formally empty shell has one too.", "What a shell has below the lowest energy that is counted, as in the 2s bands of N, O and F, is left out, so its count can be short.", "Energies are from the valence-band top, and states are counted down to −12 eV. A shell may have gaps between its marks, so its centre is a mean and needn't be a level. Weight in a distant band can pull a mark far out, and the centre too.", "In reality the 5f states of Pa are much changed by spin–orbit coupling and by correlation, which are left out, so their figures are only a rough guide.", "The shares of the highest filled and the lowest empty state are means over any states that are degenerate with them. Those within 0.3 eV can differ, since a flatter band nearby can outweigh that state.", "The rest of the states lies in shells that aren't named, such as most elements' outer s, or in no orbital, as between the atoms. Most metals' empty p shells aren't projected on, so their neighbours' counts and shares take in part of that weight.", "The d shell of Pa is wide enough to take in part of the neighbours' states, so its weight in the filled states can be too high.", "The remaining notes are on the crystal's structure and ground state.", "Few compounds of Pa have been made, so a missing competing phase is likelier than usual.", "Where empty 5f levels set the gap, that in r²SCAN can be far narrower than a hybrid functional's, and we haven't tested it against measurement.", "With spin–orbit coupling a gap in r²SCAN is usually too narrow, so it needn't be nearer the real one than the gap without."], "structure": {"cell": {"a": 4.51, "c": 8.389}, "sites": [["Li", "2a", 0, 0, 0], ["Li", "4d", 0, 0.5, 0.25], ["Pa", "2b", 0, 0, 0.5], ["O", "4c", 0, 0.5, 0], ["O", "4e", 0, 0, 0.2564]], "relaxed_in": "r²SCAN", "starting_structure": "a calculated one, made by putting other elements into a structure from the Materials Project or the Crystallography Open Database and relaxing it with the learned potential PET-OMat"}, "values": {"filled_shells": {"Pa 6d": {"electrons_per_atom": 1.7, "centre_eV": -3.55, "lower_mark_eV": -4.3, "upper_mark_eV": -2.2}, "Pa 5f": {"electrons_per_atom": 1.6, "centre_eV": -1.96, "lower_mark_eV": -3.4, "upper_mark_eV": -0.7}, "O 2p": {"electrons_per_atom": 4.8, "centre_eV": -2.38, "lower_mark_eV": -3.9, "upper_mark_eV": -1.0}}, "shares_within_0.3_eV_of_the_valence_band_top_percent": {"O 2p": 80, "Pa 5f": 10, "the rest": 9}, "shares_within_0.3_eV_of_the_conduction_band_bottom_percent": {"Pa 5f": 99, "the rest": 1}, "shares_of_the_highest_filled_state_percent": {"O 2p": 80, "Pa 5f": 10, "the rest": 10}, "shares_of_the_lowest_empty_state_percent": {"Pa 5f": 98, "the rest": 1}}, "ground_state": {"method": "r²SCAN", "program": "our DFT code", "energy_above_hull_meV_per_atom": 0, "magnetic_order": "none"}, "run_times": {"this_property": ["Our DFT code, r²SCAN single point with density of states (8 atoms, 7×7×7 k-mesh, 14×14×14 k-mesh for the density of states): 13 s on 16 vCPUs (Intel Xeon)."]}}